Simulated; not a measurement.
{"formula": "BiO(IO3)", "space_group": "Pca2_1", "property": "relaxed structure and ground state", "method": {"name": "r²SCAN+rVV10", "program": "dft", "spin_orbit_shift_from": {"band gap": "r²SCAN+rVV10+SOC", "formation energy": "r²SCAN+rVV10+SOC"}, "in_general": "The crystal is relaxed with density functional theory in a plane-wave PAW code, using r²SCAN+rVV10, with spin. That is r²SCAN, a meta-GGA functional, with the nonlocal rVV10 term for dispersion forces. DFT starts from a learned potential's guess (PET-MAD or PET-OMat) where that lies near the starting structure, and from the starting structure too where the guess goes far. A few collinear magnetic orders are tried wherever a moment survives, and the relaxation keeps the starting symmetry unless such an order lowers it. All this is at 0 K, for perfectly ordered crystals, without zero-point energy, spin–orbit coupling or a Hubbard U."}, "values": {"volume_Å3_per_atom": 14.71, "density_g_per_cm3": 7.52, "formation_energy_eV_per_atom": -0.862, "cohesive_energy_eV_per_atom": 3.43, "band_gap_eV": 2.77, "least_direct_gap_eV": 3.02, "formation_energy_with_spin_orbit_eV_per_atom": -0.768, "band_gap_with_spin_orbit_eV": 2.54, "magnetic_order": "none"}, "structure": {"cell": {"a": 5.621, "b": 11.016, "c": 5.702}, "sites": [["Bi", "4a", 0.016, 0.1102, 0], ["I", "4a", 0.0021, 0.368, 0.4776], ["O", "4a", 0.1177, 0.2189, 0.3859], ["O", "4a", 0.1531, 0.7017, 0.227], ["O", "4a", 0.2398, 0.001, 0.7359], ["O", "4a", 0.2418, 0.4315, 0.1342]], "relaxed_in": "r²SCAN+rVV10", "starting_structure": "a measured one from the Crystallography Open Database", "before_relaxation": {"space_group": "Pca2_1", "cell": {"a": 5.658, "b": 11.039, "c": 5.748}, "sites": [["Bi", "4a", 0.0209, 0.1104, 0], ["I", "4a", 0.0023, 0.3671, 0.4755], ["O", "4a", 0.1206, 0.2196, 0.3801], ["O", "4a", 0.152, 0.7021, 0.2179], ["O", "4a", 0.2336, 0.0032, 0.7279], ["O", "4a", 0.2474, 0.4328, 0.1276]]}}, "measured": ["Measured at an unlisted temperature: a = 5.658 Å, b = 11.039 Å and c = 5.748 Å (Nguyen et al., Journal of the American Chemical Society, 2011; COD 4106584). The relaxed volume is 1.6% smaller. In the measured cell, the relaxed fractional coordinates put every atom within 0.05 Å of its measured place."], "notes_on_the_results": {"notes": ["Relaxed BiO(IO₃): space group Pca2_1, 24 atoms in the primitive cell, 14.71 Å³ per atom, 7.52 g/cm³", "Neighbours: Bi has 7 O at 2.27 to 2.76 Å [1 more O at 3.18 Å]. I has 5 O (3 at 1.83 to 1.84 and 2 at 2.48 to 2.54 Å) [IO₃ trigonal pyramid]. O1 has 1 I at 1.84 Å and 2 Bi at 2.47 and 2.57 Å. O2 has 1 I at 1.84 Å and 1 Bi at 2.76 Å (I–O–Bi 126°). O3 has 4 Bi at 2.27 to 2.49 Å. O4 has 2 I at 1.83 and 2.48 Å (135° apart). The shortest Bi–Bi distance is 3.71 Å.", "The strongest bonds, judged by their lengths, form layers, and the shortest contact between those is I–O at 2.75 Å.", "Formation energy: −0.862 eV per atom, from rhombohedral Bi (space group R-3m), solid I₂ (space group Cmce) and O₂ molecules.", "Magnetism: no moments survive from a start with parallel spins.", "Band gap (r²SCAN+rVV10): 2.77 eV, indirect, from a point near k = (0.41, 0.49, 0) to the zone-boundary point k = (0, 0.5, 0). The least direct gap is 3.02 eV, at a point near k = (0.06, 0.5, 0). Here k is in the reciprocal axes of the conventional cell.", "Band gap in r²SCAN+rVV10, with spin–orbit coupling: 2.54 eV, against 2.77 eV without it. With it the least direct gap is 2.78 eV.", "In r²SCAN+rVV10 the coupling raises the formation energy by 0.094 eV per atom, to −0.768."]}, "run_times": {"this_calculation": ["r²SCAN+rVV10 single point, 2 runs (24 atoms): 12 s (18 k-points) and 30 s (24 k-points, spin-polarised) on 4 vCPUs (AMD EPYC).", "r²SCAN+rVV10 relaxation, 2 runs (24 atoms): 13 s (120 k-points, 2 steps) and 19 s (24 k-points, 11 steps) on 16 vCPUs (AMD EPYC).", "r²SCAN+rVV10 single point with band energies, 3 runs (24 atoms, 24 k-points): from 12 s (bands at 61 k-points) to 30 s (bands at 58 k-points) on 16 vCPUs, summing to 59 s.", "r²SCAN+rVV10+SOC single point with band energies, 2 runs (24 atoms, 18 k-points): 34 s (with a search for the band edges over many further k-points) and 42 s (bands at 15 k-points) on 16 vCPUs (Intel Xeon).", "Together these used 47 vCPU-minutes."]}}